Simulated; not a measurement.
{"formula": "La2Au3ZnSi4", "space_group": "P-4m2", "property": "Mössbauer parameters", "of": {"nucleus": "197Au"}, "method": {"name": "r²SCAN", "program": "dft", "known_error": "Those of linear gold(I) were 11 to 38% too small, and those of square-planar gold(III) up to 1.9 mm/s off, most of all where the measured one is near zero."}, "notes": ["Spin–orbit coupling is left out, which can move the gradients at and beside Au. In our tests it moved some heavy elements' by next to nothing, and Bi's in Bi₂Se₃ by over half.", "The line was fitted to shifts from −1.47 to +2.45 mm/s, so one outside that range may be further off."], "caution": "Some of these results are doubtful; see the notes after them.", "structure": {"cell": {"a": 4.374, "c": 10.181}, "sites": [["La", "2g", 0, 0.5, 0.2496], ["Au", "1a", 0, 0, 0], ["Au", "2g", 0, 0.5, 0.6237], ["Zn", "1b", 0.5, 0.5, 0], ["Si", "1c", 0.5, 0.5, 0.5], ["Si", "1d", 0, 0, 0.5], ["Si", "2g", 0, 0.5, 0.8679]], "relaxed_in": "r²SCAN", "starting_structure": "a calculated one from the Alexandria database"}, "values": {"sites": {"Au1": {"isomer_shift_mm_per_s": null, "quadrupole_splitting_mm_per_s": -1.52, "Vzz_1e21_V_per_m2": -14.4, "asymmetry": 0, "Vzz_axis": "along c"}, "Au2": {"isomer_shift_mm_per_s": null, "quadrupole_splitting_mm_per_s": -0.38, "Vzz_1e21_V_per_m2": -3.39, "asymmetry": 0.63, "Vzz_axis": "along c (towards a neighbouring Si)"}}}, "ground_state": {"method": "r²SCAN", "program": "dft", "energy_above_hull_meV_per_atom": 15, "magnetic_order": "none"}, "notes_on_the_results": {"notes": ["The parameters are for atoms at rest. Velocities are for the γ ray of 77.3 keV. The splitting has the sign of eQVzz, for the ground level's tabulated quadrupole moment Q of +547 mb (Stone, IAEA, INDC(NDS)-0833, 2021). A site's number counts its element's sites in the structure's order.", "At Au1 the isomer shift comes out as +3.05 mm/s.", "At Au2 the isomer shift comes out as +4.22 mm/s.", "At Au2, a coarser mesh of k-points changes the quadrupole splitting by 0.02 mm/s.", "By Löwdin's projections in the DFT code, Au1's d orbitals hold 9.55 electrons, and dxy + dx²−y² − (dxz + dyz)/2 − dz² is +0.02, with z along the axis of Vzz; Au2's d orbitals hold 9.46 electrons, and dxy + dx²−y² − (dxz + dyz)/2 − dz² is 0.00, with z along the axis of Vzz. These counts move charge from anions to cations, so they compare only between sites with like neighbours, and to about 0.03 electron. A positive imbalance makes Vzz more positive, but uneven p orbitals, which aren't counted, often outweigh it.", "The isomer shift is against a source in Pt, from the density at the nucleus by a straight line that is fitted to the measured shifts of 12 sites. It misses those by nearly a fifth of their range, so the shift isn't given as a value."]}, "run_times": {"this_property": ["r²SCAN single point with electric field gradients (10 atoms, 2,028 k-points): 2.8 min on 4 vCPUs (Intel Xeon).", "r²SCAN single point with electric field gradients on a coarser k-mesh as a check (10 atoms, 968 k-points): 80 s on 4 vCPUs (Intel Xeon).", "r²SCAN single point (10 atoms, 432 k-points): 36 s on 4 vCPUs (AMD EPYC).", "Together these used 19 vCPU-minutes."]}}